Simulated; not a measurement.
{"formula": "AgSi2BO6", "space_group": "C2/c", "property": "dielectric response", "method": {"name": "r²SCAN perturbation theory, at 0 K", "program": "dft", "known_error": "In our tests against measurements, in r²SCAN, electronic permittivities under 5, in transition metals' compounds, were typically 10% off (4 crystals), and static ones under 20 were 4% off (85, mostly measured at room temperature)."}, "notes": ["The indices and the reflectance, at normal incidence, hold well below the gap and above the vibrations, and the polarisability is by Clausius and Mossotti's relation. A single permittivity is a mean over directions, and the single index and the reflectance follow from the mean electronic permittivity. The principal indices are listed lowest first, and the birefringence is their spread.", "Tensors have x along a and y in the plane of a and b, and a Born tensor is that of the atom at its site's listed position, with a row for each direction of the field. An element's sites are numbered in the structure's order.", "The listed frequencies are harmonic, at Γ and transverse, with each degenerate set given once. Stability away from Γ wasn't calculated.", "The remaining notes are on the crystal's structure and ground state.", "r²SCAN puts Cu's and Ag's filled d levels too high, so such a compound's gap is typically 0.8 to 1.5 eV too narrow, and can close."], "structure": {"cell": {"a": 9.721, "b": 10.216, "c": 5.421, "beta": 119.3}, "sites": [["Ag", "4e", 0, 0.1242, 0.25], ["Si", "8f", 0.204, 0.4157, 0.1004], ["B", "4e", 0, 0.7824, 0.25], ["O", "8f", 0.0841, 0.2939, 0.0065], ["O", "8f", 0.1122, 0.1304, 0.7161], ["O", "8f", 0.1766, 0.4944, 0.8195]], "relaxed_in": "r²SCAN", "starting_structure": "a calculated one from the Alexandria database"}, "values": {"static_permittivity": 6.37, "electronic_permittivity": 2.81, "ionic_permittivity": 3.55, "refractive_index": 1.68, "principal_refractive_indices": [1.657, 1.673, 1.701], "birefringence": 0.044, "reflectance_below_the_gap": 0.064, "electronic_polarisability_Å3_per_formula_unit": 10.6, "static_permittivity_tensor": [[6.31, 0, 0.32], [0, 7.64, 0], [0.32, 0, 5.14]], "electronic_permittivity_tensor": [[2.75, 0, -0.03], [0, 2.8, 0], [-0.03, 0, 2.89]], "born_charges_e": [{"site": "Ag", "mean": 1.23, "tensor": [[0.91, 0, -0.26], [0, 1.28, 0], [-0.22, 0, 1.51]]}, {"site": "Si", "mean": 3.52, "tensor": [[3.47, 0.26, 0.02], [0.2, 3.42, 0.18], [0.13, 0.3, 3.68]]}, {"site": "B", "mean": 2.59, "tensor": [[2.52, 0, 0.29], [0, 2.72, 0], [-0.05, 0, 2.55]]}, {"site": "O1", "mean": -1.79, "tensor": [[-1.46, -0.61, -0.25], [-0.61, -2.1, -0.6], [-0.25, -0.65, -1.82]]}, {"site": "O2", "mean": -1.78, "tensor": [[-2.11, 0.51, -0.29], [0.56, -1.6, -0.03], [-0.23, -0.01, -1.62]]}, {"site": "O3", "mean": -1.86, "tensor": [[-1.61, -0.55, 0.5], [-0.52, -1.71, 0.8], [0.49, 0.79, -2.26]]}], "infrared_active_frequencies_cm-1": [62, 71, 101, 216, 244, 275, 288, 329, 335, 396, 409, 425, 478, 518, 546, 598, 639, 768, 804, 843, 931, 958, 978, 1061, 1109, 1140, 1147], "permittivity_that_each_adds": [0.37, 0.84, 0.04, 0.01, 0.04, 0.03, 0.01, 0.0, 0.0, 0.27, 0.24, 0.3, 0.03, 0.07, 0.16, 0.05, 0.07, 0.0, 0.0, 0.04, 0.23, 0.13, 0.28, 0.22, 0.04, 0.04, 0.0], "other_optical_frequencies_cm-1": [48, 58, 61, 90, 101, 133, 182, 209, 240, 312, 312, 370, 402, 405, 431, 472, 523, 579, 586, 671, 750, 799, 897, 915, 971, 973, 1042, 1061, 1119, 1172], "highest_polar_longitudinal_frequency_cm-1": 1228}, "ground_state": {"method": "r²SCAN", "program": "dft", "energy_above_hull_meV_per_atom": 37, "magnetic_order": "none"}, "notes_on_the_results": {"notes": ["Of the 3.55 that the ions add to the mean permittivity, 0.84 comes from the vibration at 71 cm⁻¹ (kinetic energy 60% Ag, 24% O and 13% Si), 0.37 from that at 62 cm⁻¹ (57% Ag, 27% O and 13% Si) and 0.30 from that at 425 cm⁻¹ (56% O and 32% Si). The polar vibrations' mean frequency, weighted by what each adds and taken over inverse squares, is 113 cm⁻¹.", "The lowest optical vibration's kinetic energy is 99% Ag, and the highest one's 72% O and 21% B.", "The structure's symmetry forbids piezoelectricity."]}, "run_times": {"this_property": ["r²SCAN DFPT Γ-point phonons, permittivity and Born charges with their ground state (20 atoms, 45 k-points, further k-points of its own for the field's response): 79 s on 16 vCPUs (Intel Xeon)."]}}